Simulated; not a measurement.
{"formula": "Ba8PtIn2", "space_group": "C2/m", "property": "magnetic ground state among collinear orders", "method": {"name": "r²SCAN", "program": "dft", "known_error": "On metals with no moment on V to Ni or in an f shell in our tests, it told rightly whether a magnet has a net moment or is an antiferromagnet in 4 of 7, gave moments to 7 of 18 that have no magnetic order, and made weak magnets' moments several times too large. Its competing phases and elements may have used any of our builds. Put on one zero, their energies agreed within 0.13 meV per atom in nine of ten, but about one magnetic run in fifty ended in another state."}, "notes": ["The moments are spins alone, and a site's is that within a sphere whose radius is about 0.4 of its atom's shortest bond.", "A label such as Ba1 counts that element's sites, in the structure's order.", "The values with spin–orbit coupling rest on a further run, with no atom moved and the spins started along c. All the others leave it out."], "caution": "Some of these results are doubtful; see the notes after them.", "structure": {"cell": {"a": 20.993, "b": 6.031, "c": 7.996, "beta": 108.59}, "sites": [["Ba", "4i", 0.095, 0, 0.4], ["Ba", "4i", 0.1486, 0, 0.9465], ["Ba", "4i", 0.286, 0, 0.7146], ["Ba", "4i", 0.4768, 0, 0.2073], ["Pt", "2a", 0, 0, 0], ["In", "4i", 0.3193, 0, 0.2984]], "relaxed_in": "r²SCAN", "starting_structure": "a calculated one from the Alexandria database"}, "values": {"magnetic_order": "ferromagnetic", "kind_of_order_is_decided_in_this_method": false, "net_moment_μB_per_formula_unit": 1.63, "magnetisation_T": 0.04, "site_moments_μB": {"Ba1": 0.05, "Ba3": 0.05, "Ba4": 0.09}, "spin_polarisation_at_fermi_level_percent": -17, "with_spin_orbit": {"net_spin_moment_μB_per_formula_unit": 1.54}, "without_it_on_the_same_k_points": {"net_spin_moment_μB_per_formula_unit": 1.64}, "list_of_orders": [{"order": "parallel spins", "energy_meV_per_magnetic_atom": 0}, {"order": "no moments", "energy_meV_per_magnetic_atom": 8.4}]}, "ground_state": {"method": "r²SCAN", "program": "dft", "energy_above_hull_meV_per_atom": 64}, "notes_on_the_results": {"notes": ["By their coarse meshes of k-points, the list's energies can be several meV off.", "The polarisation is averaged over about 0.1 eV, and is negative since it favours the minority spin.", "The magnetic order is undecided, since a rougher run with opposed spins, which are slight within the atomic spheres, ended near or below parallel spins and wasn't followed up. The values are for the lowest of the other states. DFT often gives a metal weak moments that the real one lacks, so this one's may not be real.", "No state is clearly lower than this one, of those found from seven collinear starts. The list's distances and energies, per magnetic atom, are from rougher runs with fewer k-points, on the structure relaxed from parallel spins. With the two compared states relaxed and with the full k-points, the best other state lies 5.8 meV per magnetic atom higher. Most of the moment lies outside the spheres of the atoms that count as magnetic, so these energies aren't couplings between those atoms' spins. One rougher run, whose opposed spins are slight within the atomic spheres, ended level with parallel spins, and isn't counted among the other states. So parallel spins may lead by less or not at all. The atoms that count as magnetic here are 3/4 of the Ba."]}}